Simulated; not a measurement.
{"formula": "Ba8Bi4OF2", "space_group": "I4/mmm", "property": "relaxed structure and formation energy", "method": {"name": "r²SCAN+rVV10", "program": "our DFT code", "known_error": "On compounds with a large volume per atom in our tests, it missed measured formation enthalpies by 0.06 eV per atom and volumes by 1.7% on average. Its competing phases and elements may have used one too. Put on one zero, their energies agreed within 0.13 meV per atom in nine of ten, but about one magnetic run in fifty ended in another state."}, "notes": ["A learned potential took the relaxation's first steps, and DFT finished it. No distortion of lower symmetry was looked for, except any that an order of spins or orbitals brings, so the crystal may be unstable against one.", "The hull is built from a list of measured and predicted phases of these elements, in the same method. Most of those were relaxed by a learned potential and then loosely by DFT, which in a few left the potential's cell as it was.", "Without spin–orbit coupling, which lowers free atoms of Tl, Pb, Bi and Po, the cohesive energy is too high.", "A label such as Ba1 counts that element's sites, in the structure's order.", "The formation energy is relative to bcc Ba, rhombohedral Bi, O₂ molecules and F₂ molecules.", "Our list of phases has no other structure of this formula, so none was compared.", "Without spin–orbit coupling, the gap in r²SCAN+rVV10 of a compound of Pb, Bi or Po can be far wider than the real one, as it is in PbTe and Bi₂Te₃.", "With spin–orbit coupling a gap in r²SCAN+rVV10 is usually too narrow, so it needn't be nearer the real one than the gap without."], "caution": "Some of these results are doubtful; see the notes after them.", "structure": {"cell": {"a": 5.23, "c": 38.302}, "sites": [["Ba", "4c", 0, 0.5, 0], ["Ba", "4d", 0, 0.5, 0.25], ["Ba", "4e", 0, 0, 0.0836], ["Ba", "4e", 0, 0, 0.3404], ["Bi", "4e", 0, 0, 0.1787], ["Bi", "4e", 0, 0, 0.4329], ["O", "2a", 0, 0, 0], ["F", "4e", 0, 0, 0.2714]], "relaxed_in": "r²SCAN+rVV10", "before_relaxation": {"source": "a calculated one, made by putting other elements into a structure from the Materials Project or the Crystallography Open Database and relaxing it with the learned potential PET-OMat", "space_group": "I4/mmm", "cell": {"a": 5.324, "c": 38.786}, "sites": [["Ba", "4c", 0, 0.5, 0], ["Ba", "4d", 0, 0.5, 0.25], ["Ba", "4e", 0, 0, 0.0836], ["Ba", "4e", 0, 0, 0.3406], ["Bi", "4e", 0, 0, 0.1783], ["Bi", "4e", 0, 0, 0.4329], ["O", "2a", 0, 0, 0], ["F", "4e", 0, 0, 0.2714]]}}, "values": {"formation_energy_eV_per_atom": -2.05, "energy_above_hull_meV_per_atom": 7, "cohesive_energy_eV_per_atom": 4.22, "band_gap_eV": 0.52, "gap_is_direct": true, "least_direct_gap_eV": 0.52, "density_g_per_cm3": 6.3, "volume_Å3_per_atom": 34.92, "magnetic_order": "none", "formation_energy_with_spin_orbit_eV_per_atom": -2.035, "band_gap_with_spin_orbit_eV": 0.0, "states_at_fermi_level_with_spin_orbit_per_eV_per_atom": null, "dimensions_of_bonding": 3, "is_polar": false, "nearest_neighbours_Å": {"Ba–O": 2.61, "Ba–F": 2.64, "Ba–Bi": 3.54, "Bi–F": 3.55}, "neighbours": {"Ba1": "2 O at 2.61 Å (180° apart) and 4 Bi at 3.67 Å", "Ba2": "4 F at 2.74 Å, 4 Ba at 3.70 Å and 4 Bi at 3.78 Å", "Ba3": "1 O at 3.20 Å and 5 Bi (1 at 3.64 and 4 at 3.75 Å)", "Ba4": "1 F at 2.64 Å and 5 Bi (1 at 3.54 and 4 at 3.77 Å)", "Bi1": "1 F at 3.55 Å and 9 Ba (1 at 3.64, 4 at 3.77 and 4 at 3.78 Å) [4 more F at 4.16 Å]", "Bi2": "9 Ba (1 at 3.54, 4 at 3.67 and 4 at 3.75 Å)", "O": "6 Ba (4 at 2.61 and 2 at 3.20 Å) [OBa₆ octahedron, uneven bonds]", "F": "5 Ba (1 at 2.64 and 4 at 2.74 Å) and 1 Bi at 3.55 Å [FBa₅ square pyramid]"}, "lowest_mixture_of_other_formulas": [{"formula": "Ba4Bi2O", "space_group": "I4mm", "share_of_atoms": 0.467, "formation_energy_eV_per_atom": -1.729, "structure_is_from": "the Materials Project"}, {"formula": "Ba5Bi3F", "space_group": "I4/mcm", "share_of_atoms": 0.4, "formation_energy_eV_per_atom": -1.717, "structure_is_from": "Alexandria"}, {"formula": "BaF2", "space_group": "Fm-3m", "share_of_atoms": 0.133, "formation_energy_eV_per_atom": -4.222, "structure_is_from": "the Materials Project"}], "energy_above_that_mixture_meV_per_atom": 7}, "notes_on_the_results": {"notes": ["The values with spin–orbit coupling rest on a further run, with no atom moved. All the others leave it out. In our tests on six compounds, our DFT code and VASP differed by 0.01 eV per atom on average in the coupling's effect on the formation energy. Its states at the Fermi level have no value with spin–orbit coupling, since the mesh of k-points doesn't resolve so few.", "With a gap as narrow as this crystal's, r²SCAN+rVV10 can put the wrong valley lowest, as it does in Ge.", "Through its 0 to 2 O and 0 to 4 F, each Ba shares edges with 0 to 4 Ba, and corners with 4 to 10 Ba (Ba–O/F–Ba 90 to 180°). That count leaves out Bi.", "No moments survive from a start with parallel spins.", "The band gap is direct, at the zone-boundary point k = (0, 0, 1). The conduction bands are as low at Γ, to within 0.01 eV. Here k is in the reciprocal axes of the conventional cell.", "With spin–orbit coupling any gap is at most 0.02 eV."]}, "run_times": {"relaxation_and_ground_state": ["The learned potential PET-MAD, first guess at the structure, which DFT may not use (15 atoms): 13 s on 4 vCPUs (Intel Xeon).", "Our DFT code, r²SCAN+rVV10 single point, 3 runs (15 atoms): from 12 s (25 k-points) to 20 s (25 k-points, spin-polarised) on 4 vCPUs (AMD EPYC), summing to 51 s.", "Our DFT code, r²SCAN+rVV10 relaxation (15 atoms, 49 k-points, 5 steps): 11 s on 16 vCPUs (AMD EPYC).", "Our DFT code, r²SCAN+rVV10 single point with band energies (15 atoms, 49 k-points, bands at 33 k-points): 13 s on 16 vCPUs (AMD EPYC).", "Our DFT code, r²SCAN+rVV10 single point with band energies, 5 runs (15 atoms, 49 k-points): from 14 s (bands at 7 k-points) to 16 s (bands at 6 k-points) on 4 vCPUs (AMD EPYC), summing to 78 s.", "Our DFT code, r²SCAN+rVV10+SOC single point with band energies (15 atoms, 25 k-points, bands at 10 k-points): 18 s on 16 vCPUs (AMD EPYC).", "Our DFT code, r²SCAN+rVV10+SOC single point with density of states (15 atoms, 49 k-points, 392-point k-mesh for the density of states): 4.4 min on 16 vCPUs (AMD EPYC).", "Together these used 91 vCPU-minutes."]}}